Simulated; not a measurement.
{"formula": "WO3", "space_group": "Pnma", "property": "Seebeck coefficient against doping and temperature", "of": {"carriers": "electrons"}, "method": {"name": "Boltzmann equation at a constant relaxation time, on r²SCAN's bands with spin–orbit coupling", "program": "The DFT code and BoltzTraP2 26.3.1", "known_error": "In our only tests with gaps over 1 eV in r²SCAN, on three oxides and TiCoSb, whose gaps reach 2.2 eV, it fell short of all 14 measured coefficients, typically by a third."}, "notes": ["BoltzTraP2 interpolated the bands from 415 k-points that symmetry leaves distinct, and misses further points near the edges by about 1 meV.", "Each mass is that of one parabolic band with as many electrons and the same conductivity or Seebeck coefficient. Those are of the electrons alone, and count the undoped crystal's own among them.", "The values without an axis are for grains of all orientations side by side.", "While one sign of carrier conducts, the coefficient depends on how the relaxation time changes with energy, and not on its length. The second set of values has scattering in proportion to the density of states, which in doped crystals missed measurements by more, nearly always falling short, and sometimes had the wrong sign.", "The highest power factor is sought among the dopings of 10¹⁷ to 10²¹ per cm³ that give the coefficient the carriers' own sign, and leave the Fermi level within 0.5 eV of the gap.", "Doping only moves the Fermi level in the static crystal's bands, which is crude at 10²¹ per cm³. Phonon drag and polarons are left out, and whether the crystal can be so doped or so heated isn't calculated.", "The remaining notes are on the crystal's structure and ground state.", "The gap in r²SCAN is typically 20 to 30% too narrow, by our tests.", "With spin–orbit coupling a gap in r²SCAN is usually too narrow, so it needn't be nearer the real one than the gap without."], "caution": "Some of these results are doubtful; see the notes after them.", "structure": {"cell": {"a": 5.334, "b": 7.464, "c": 5.241}, "sites": [["W", "4a", 0, 0, 0], ["O", "4c", 0.0076, 0.25, 0.0678], ["O", "8d", 0.2207, 0.0341, 0.7195]], "relaxed_in": "r²SCAN", "starting_structure": "a calculated one from the Materials Project"}, "values": {"net_doping_per_cm3": [1e+18, 1e+19, 1e+20, 1e+21], "seebeck_coefficient_microvolt_per_K": {"300 K": [-413, -249, -178, -49], "600 K": [-629, -436, -260, -89], "900 K": [-673, -498, -305, -119]}, "seebeck_coefficient_with_scattering_by_density_of_states_microvolt_per_K": {"300 K": [-291, -114, -28, -44], "600 K": [-444, -254, -118, -75], "900 K": [-548, -361, -195, -97]}, "seebeck_coefficient_by_axis_microvolt_per_K": {"a": {"300 K": [-416, -255, -185, -50], "600 K": [-637, -443, -266, -91], "900 K": [-676, -503, -309, -121]}, "b": {"300 K": [-404, -236, -165, -46], "600 K": [-613, -420, -249, -86], "900 K": [-666, -488, -296, -115]}, "c": {"300 K": [-426, -265, -188, -50], "600 K": [-643, -448, -268, -91], "900 K": [-677, -504, -310, -121]}}, "conductivity_over_relaxation_time_1e18_per_ohm_m_s": {"300 K": [0.078, 0.75, 7.3, 75], "600 K": [0.075, 0.75, 7.5, 73], "900 K": [0.081, 0.74, 7.3, 71]}, "conductivity_over_relaxation_time_by_axis_1e18_per_ohm_m_s": {"a": {"300 K": [0.071, 0.68, 7.0, 76], "600 K": [0.072, 0.72, 7.3, 74], "900 K": [0.08, 0.73, 7.3, 72]}, "b": {"300 K": [0.1, 0.98, 8.6, 77], "600 K": [0.087, 0.86, 8.3, 75], "900 K": [0.087, 0.8, 7.9, 72]}, "c": {"300 K": [0.061, 0.59, 6.5, 72], "600 K": [0.066, 0.66, 6.8, 70], "900 K": [0.074, 0.68, 6.8, 68]}}, "undoped_seebeck_coefficient_microvolt_per_K": {"900 K": -613}, "undoped_seebeck_coefficient_with_scattering_by_density_of_states_microvolt_per_K": {"900 K": -649}, "undoped_seebeck_coefficient_by_axis_microvolt_per_K": {"a": {"900 K": -597}, "b": {"900 K": -646}, "c": {"900 K": -592}}, "undoped_conductivity_over_relaxation_time_1e18_per_ohm_m_s": {"900 K": 0.025}, "undoped_conductivity_over_relaxation_time_by_axis_1e18_per_ohm_m_s": {"a": {"900 K": 0.025}, "b": {"900 K": 0.026}, "c": {"900 K": 0.023}}, "undoped_carriers_of_each_sign_per_cm3": {"900 K": 3e+17}, "fermi_level_above_the_conduction_band_bottom_eV": {"300 K": [-0.04, 0.03, 0.12, 0.29], "600 K": [-0.18, -0.06, 0.07, 0.28], "900 K": [-0.35, -0.18, 0.01, 0.27]}, "conductivity_mass_in_electron_masses": {"300 K": [0.36, 0.37, 0.38, 0.38], "600 K": [0.38, 0.38, 0.38, 0.39], "900 K": [0.38, 0.38, 0.38, 0.4]}, "seebeck_mass_in_electron_masses": {"300 K": [0.54, 0.67, 1.7, 1.6], "600 K": [1.4, 1.5, 1.7, 1.6], "900 K": [1.6, 1.6, 1.6, 1.5]}, "highest_power_factor_over_relaxation_time_1e10_W_per_m_K2_s": {"300 K": 34, "600 K": 74, "900 K": 110}, "doping_at_that_power_factor_per_cm3": {"300 K": 3e+20, "600 K": 4e+20, "900 K": 6e+20}, "seebeck_coefficient_at_that_power_factor_microvolt_per_K": {"300 K": -124, "600 K": -155, "900 K": -164}, "gap_of_these_bands_eV": 1.17}, "ground_state": {"method": "r²SCAN", "program": "dft", "energy_above_hull_meV_per_atom": 40, "magnetic_order": "none"}, "notes_on_the_results": {"notes": ["The undoped crystal's own electrons and holes change the coefficient by 10 μV/K or more up to 10¹⁸ per cm³ at 900 K, and the second set's often at heavier doping and lower temperature too. Those values hang on the gap, and on giving electrons and holes the same relaxation time. r²SCAN usually makes a gap too narrow. HSE06 gives these bands a gap of 1.95 eV.", "The bands have a gap of 1.17 eV, against a gap of 1.29 eV without spin–orbit coupling.", "Within 0.3 eV of their bottom, the conduction bands have minima at Γ (one valley), at Γ (one valley, 0.09 eV higher), at Γ (one valley, 0.15 eV higher) and at the zone-boundary point k = (0.5, 0, 0.5) (one valley, 0.15 eV higher). Here k is in the reciprocal axes of the conventional cell. Valleys with a barrier of under 15 meV between them count as one.", "The undoped values hang on the gap, and the coefficient above all on the assumption that electrons and holes have the same relaxation time. At 300 and 600 K the gap is too wide for the sums to give them.", "The remaining notes are on the crystal's structure and ground state.", "The crystal lies 40 meV per atom above another structure of this formula, a measured one (COD 2106293) in space group P-1."]}, "run_times": {"this_property": ["r²SCAN+SOC single point with band energies, 3 runs (16 atoms, 54 k-points): from 15 s (bands at 45 k-points) to 46 s (bands at 218 k-points) on 16 vCPUs (AMD EPYC), summing to 1.7 min.", "BoltzTraP2, band interpolation and Boltzmann transport (16 atoms, 16 bands, 415 irreducible k-points): 6 s on 4 vCPUs (AMD EPYC).", "BoltzTraP2, band interpolation and search for valleys (16 atoms, 16 bands, 415 irreducible k-points): 3 s on 4 vCPUs (AMD EPYC).", "Together these used 28 vCPU-minutes."]}}